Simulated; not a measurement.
{"fragment": "Si(CH3)3(OC(CF3)(CHC(CF3)(O)))", "formula": "SiC8H10O2F6", "face": "Ir(111)", "about": "Part of a network of reactions for the thermal atomic layer deposition of Ir on itself. The slab was cut from the crystal at rev-vdW-DF2's lattice (a = 3.859 Å), and is 11.1 Å thick, with its lowest 67% of atoms held. In rev-vdW-DF2's tests of this slab with Cl, CO and an adatom, a finer k-mesh than the energies' moved an energy of adsorption by up to 0.02 eV (1.0%), a wider cell (where the site was the same) by 0.05 eV (2.3%), and more held layers by 0.06 eV (2.9%), where the percentages are of those energies' mean size.", "method": "Plane-wave PAW DFT. rev-vdW-DF2 made the structures and vibrations, from starts that learned potentials proposed, and r²SCAN+rVV10, optB88-vdW and RPBE are single points on those structures. optB88-vdW is close kin to rev-vdW-DF2, so their agreement shows little, and RPBE has no dispersion, so it binds large fragments too weakly. A star marks what is adsorbed. Each fragment is alone in its cell on a clean face, where a film that grows is crowded and rough. Energies are electronic, with no zero-point energy unless they say so. The slab is Ir150, with its lowest 100 atoms held, in a cell of 1.61 nm² by 30 Å, with a dipole correction. Its k-mesh is 2×2 shifted for structures and 3×3 shifted for energies, which are extrapolated from a Gaussian smearing of 0.2 eV. Each energy had a search for lower electronic states. rev-vdW-DF2's also tested for a magnet, and the other methods have spin only where it found one. Free molecules and solids were relaxed in rev-vdW-DF2 too, in cells and meshes of their own, and each method has one cutoff for them and the slab. Atoms count as bonded within 1.22 times the sum of their covalent radii plus 0.1 Å, and hollows of different stacking aren't told apart. Wavenumbers are with the slab held still, so by the reduced mass the stretch of a bond to one of its atoms is too low, by up to about half where that atom is much the lighter.", "search": "The learned potential PET-MAD relaxed 112 starts, which were made by bringing the free molecule down onto the face, so a form that lies behind a barrier isn't among them. It then tried 96 changes to the lowest. Another learned potential relaxed 144 more starts. DFT relaxed 4 of the proposed structures.", "known_errors": ["Against 9 binding energies of H, O and small molecules on Ru, Rh and Ir, derived from measurements, the mean absolute error was 0.33 eV (29% of the mean size) in rev-vdW-DF2, 0.49 (43%) in r²SCAN+rVV10, 0.33 (29%) in optB88-vdW and 0.29 (25%) in RPBE. In rev-vdW-DF2, all of them were too strong. RPBE's error is mostly that of NH₃ and two alkanes, which it binds too weakly or not at all. In rev-vdW-DF2, 7 differences between them of over 0.2 eV (0.61 on average) were 25% off, and 100% had the right sign. So rev-vdW-DF2 missed our pass mark (0.2 eV and 25%, with differences under 50% off and 85% right in sign). Trends between faces are barely tested. No measured case had a halogen, a precursor or a large ligand, or was on Mo or a compound.", "A random 75 early fragments were searched again, about three times as hard and from another seed. In rev-vdW-DF2 that found a state over 0.1 eV lower (3% of a mean formation energy) in 6 of them, by at most 0.8 eV. The larger ones among them had had about 50 to 65 starts on PET-MAD, where later ones have 112."], "adsorption_energy_eV": {"reaction": "Si(CH3)3(OC(CF3)(CHC(CF3)(O)))(g) → Si(CH3)3(OC(CF3)(CHC(CF3)(O)))*", "rev-vdW-DF2": -2.08, "r²SCAN+rVV10": -2.81, "optB88-vdW": -2.15, "RPBE": 0.73, "range": "3.54 eV, 182% of their mean size (0.73 eV without RPBE)", "signs": "differ, but only by RPBE's"}, "formation_energy_eV": {"reaction": "8 CH4(g) + SiH4(g) + 2 H2O(g) + 6 HF(g) → Si(CH3)3(OC(CF3)(CHC(CF3)(O)))* + 18 H2(g)", "rev-vdW-DF2": 7.83, "r²SCAN+rVV10": 7.9, "optB88-vdW": 7.42, "RPBE": 12.83, "range": "5.41 eV, 60% of their mean size (0.48 eV without RPBE)", "signs": "agree"}, "desorption": {"about": "Whole, by detailed balance with an ideal gas, assuming that every collision sticks with no barrier, on 15 sites a nm². It may react sooner. The adsorbate's atoms vibrate harmonically on a rigid slab, with imaginary modes and those under 50 cm⁻¹ raised to that, which understates the entropy of what is loosely bound.", "°C": [200, 300, 400], "rev-vdW-DF2_zero_point_change_on_adsorbing_eV": -0.03, "free_energy_of_adsorption_at_10_Pa_eV": {"rev-vdW-DF2": [-0.45, -0.1, 0.24], "r²SCAN+rVV10": [-1.18, -0.84, -0.5], "optB88-vdW": [-0.52, -0.18, 0.17]}, "log10_rate_constant_per_s": {"rev-vdW-DF2": [-1.1, 2.8, 5.4], "r²SCAN+rVV10": [-8.9, -3.7, -0.1], "optB88-vdW": [-1.9, 2.1, 4.9], "range": [7.8, 6.5, 5.5]}, "unbound_at_this_structure_or_too_weakly_bound_for_a_rate_in": ["RPBE"]}, "in_rev-vdW-DF2": {"bonded": "C to 1 Ir (×3); O to 1 Ir", "bonds_to_the_slab_Å": {"C15–Ir(s)": [2.14], "C16–Ir(s)": [2.17], "C18–Ir(s)": [2.16], "O19–Ir(s)": [2.04]}, "own_bonds_Å": {"C1–Si5": 1.87, "Si5–C6": 1.86, "Si5–C10": 1.86, "Si5–O14": 1.75, "O14–C15": 1.39, "C15–C16": 1.45, "C16–C18": 1.49, "C18–O19": 1.38, "C18–C20": 1.54, "C20–F21": 1.35, "C20–F22": 1.37, "C20–F23": 1.35, "C15–C24": 1.54, "C24–F25": 1.35, "C24–F26": 1.36, "C24–F27": 1.35}, "bader_charge_e": -0.67, "bader_charges_e": {"C1": -0.74, "Si5": 2.88, "C6": -0.74, "C10": -0.74, "O14": -1.28, "C15": 0.49, "C16": -0.08, "C18": 0.51, "O19": -0.94, "C20": 1.73, "F21": -0.64, "F22": -0.62, "F23": -0.64, "C24": 1.74, "F25": -0.64, "F26": -0.62, "F27": -0.64}, "work_function_eV": {"clean": 5.75, "with_it": 5.22}, "d_band_centre_of_the_bonded_atoms_when_clean_eV": -2.13, "largest_move_of_a_slab_atom_Å": 0.24, "wavenumbers_cm-1": "43 48 56 57 63 66 80 92 100 124 127 141 149 169 183 191 200 215 219 225 232 249 257 301 306 312 395 409 454 478 497 506 521 552 593 606 639 663 669 672 680 691 734 739 759 792 807 816 839 844 918 968 978 1043 1061 1092 1102 1143 1175 1200 1206 1219 1244 1251 1355 1366 1376 1394 1398 1412 1414 2757 2923 2958 2963 2994 3016 3032 3033 3038 3069", "poses_and_their_eV_above_it_on_the_structures_mesh": [["C to 1 Ir (×3); O to 1 Ir", 0.0], ["C to 1 Ir (×3); O to 1 Ir", 0.03], ["O to 1 Ir (×2); C to 1 Ir (×3)", 0.24], ["C to 1 Ir (×2); O to 1 Ir", 0.37]], "structure_Å": "C1 0.00 0.00 5.30; H2 -0.73 -0.59 5.86; H3 0.27 0.88 5.91; H4 0.91 -0.60 5.16; Si5 -0.69 0.66 3.70; C6 -2.50 1.06 3.81; H7 -3.10 0.16 4.03; H8 -2.88 1.48 2.86; H9 -2.68 1.80 4.61; C10 0.32 2.15 3.20; H11 -0.05 2.59 2.25; H12 0.21 2.95 3.96; H13 1.39 1.90 3.09; O14 -0.59 -0.49 2.38; C15 -0.23 -1.83 2.28; C16 1.12 -2.35 2.18; H17 1.26 -3.36 2.57; C18 2.38 -1.55 2.06; O19 2.17 -0.20 1.98; C20 3.39 -1.87 3.18; F21 4.56 -1.22 3.02; F22 2.89 -1.48 4.39; F23 3.65 -3.19 3.27; C24 -1.20 -2.72 3.09; F25 -1.03 -4.04 2.87; F26 -0.98 -2.53 4.42; F27 -2.50 -2.41 2.86; Ir(s) 0.18 -2.31 0.23; Ir(s) 2.99 -2.23 0.10; Ir(s) 1.67 0.16 0.03"}, "run_times": ["a search for a fragment's poses with the learned potential PET-MAD (177 atoms): 1,980 s on 16 vCPUs (AMD EPYC).", "relaxations with a learned potential, and not DFT (177 atoms): 31 s on one shared H100.", "rev-vdW-DF2 relaxation of a slab, 5 runs (150 to 177 atoms): 177 to 1,400 s each on 16 vCPUs (AMD EPYC, Intel Xeon).", "a run of the DFT code that needed more memory, 2 runs (150 to 177 atoms): 260 to 311 s each on 16 vCPUs (AMD EPYC).", "rev-vdW-DF2 single point on a slab, with a search for lower electronic states, 2 runs (150 to 177 atoms): 803 to 962 s each on 32 vCPUs (AMD EPYC, Intel Xeon).", "r²SCAN+rVV10 single point on a slab, with a search for lower electronic states, 2 runs (150 to 177 atoms): 475 to 651 s each on 16 vCPUs (AMD EPYC).", "optB88-vdW single point on a slab, with a search for lower electronic states, 2 runs (150 to 177 atoms): 189 to 245 s each on 16 vCPUs (AMD EPYC).", "RPBE single point on a slab, with a search for lower electronic states, 2 runs (150 to 177 atoms): 123 to 641 s each on 16 vCPUs (AMD EPYC, Intel Xeon).", "rev-vdW-DF2 single point on a slab, with a search for lower electronic states (150 atoms): 111 s on 16 vCPUs (AMD EPYC).", "rev-vdW-DF2 force constants of an adsorbate by finite differences in the DFT code, 5 runs (177 atoms): 1,845 to 7,877 s each on 16 vCPUs (AMD EPYC, Intel Xeon)."]}